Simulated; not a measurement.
{"formula": "Ca2ZrWO6", "space_group": "P2_1/c", "property": "electric field gradients and quadrupole couplings", "method": {"name": "r²SCAN+U (U = 3 eV on W)", "program": "dft", "known_error": "In our tests on 74 crystals, none a known magnet or with a U, 83 quadrupole couplings lay typically 10% from the measured ones, but small ones can be far off, and in four salts with nearly degenerate d orbitals Fe's Mössbauer splittings were mostly 1.6 to 3 times too large."}, "notes": ["The gradients are for atoms at rest. Vzz is the tensor's principal value of largest size. A coupling is the size of eQVzz/h, for the isotope's tabulated quadrupole moment Q (Stone, IAEA, INDC(NDS)-0833, 2021). A site's number counts its element's sites in the structure's order.", "Spin–orbit coupling is left out, which can move the gradients at and beside W. In our tests it moved some heavy elements' by next to nothing, and Bi's in Bi₂Se₃ by over half.", "We haven't compared a gradient at W with measurement, so the known error doesn't cover it.", "The gradients are those of the magnetic state, whose order, uneven filling of the orbitals or slight distortion can give a site a gradient or an asymmetry that the structure's symmetry forbids. Where it makes a site's atoms differ, the largest is given. An NQR line leaves out the hyperfine field of that order, which would split it.", "The remaining notes are on the crystal's structure and ground state.", "The gap in r²SCAN+U may be too narrow, but a U on Mo or W can also open a gap in a crystal that is really a metal.", "The magnetic orders were compared without spin–orbit coupling, which is strong on W, and can change which is lowest.", "r²SCAN+U can choose the wrong magnetic order, or give one to a crystal that really has none."], "caution": "Some of these results are doubtful; see the notes after them.", "values": {"sites": {"Ca": {"Vzz_1e21_V_per_m2": -2.23, "asymmetry": 0.31, "isotope": "43Ca", "quadrupole_coupling_size_MHz": 2.2, "highest_NQR_line_MHz": 0.467}, "Zr": {"Vzz_1e21_V_per_m2": -5.73, "asymmetry": 0.56, "isotope": "91Zr", "quadrupole_coupling_size_MHz": 24.4, "highest_NQR_line_MHz": 6.94}, "W": {"Vzz_1e21_V_per_m2": -22.9, "asymmetry": 0.18}, "O1": {"Vzz_1e21_V_per_m2": 2.5, "asymmetry": 0.57, "Vzz_axis": "towards a neighbouring W", "isotope": "17O", "quadrupole_coupling_size_MHz": 1.55, "highest_NQR_line_MHz": 0.44}, "O2": {"Vzz_1e21_V_per_m2": 2.92, "asymmetry": 0.87, "Vzz_axis": "towards a neighbouring W", "isotope": "17O", "quadrupole_coupling_size_MHz": 1.81, "highest_NQR_line_MHz": 0.489}, "O3": {"Vzz_1e21_V_per_m2": 2.54, "asymmetry": 0.72, "Vzz_axis": "towards a neighbouring W", "isotope": "17O", "quadrupole_coupling_size_MHz": 1.58, "highest_NQR_line_MHz": 0.436}}}, "structure": {"cell": {"a": 5.548, "b": 5.719, "c": 9.645, "beta": 125.19}, "sites": [["Ca", "4e", 0.2659, 0.0528, 0.7493], ["Zr", "2a", 0, 0, 0], ["W", "2d", 0.5, 0, 0.5], ["O", "4e", 0.1521, 0.0355, 0.2552], ["O", "4e", 0.2545, 0.7051, 0.0562], ["O", "4e", 0.3591, 0.2092, 0.0541]], "relaxed_in": "r²SCAN+U (U = 3 eV on W)", "starting_structure": "a guess, made by putting other elements into a known structure and scaling its cell"}, "ground_state": {"method": "r²SCAN+U", "program": "dft", "energy_above_hull_meV_per_atom": 57, "magnetic_order": "antiferromagnetic"}, "notes_on_the_results": {"notes": ["By Löwdin's projections, O1's p orbital along the axis of Vzz holds 1.63 electrons, and the two across it 1.70 each on average; O2's p orbital along the axis of Vzz holds 1.63 electrons, and the two across it 1.71 each on average; O3's p orbital along the axis of Vzz holds 1.63 electrons, and the two across it 1.71 each on average. These counts move charge from anions to cations, so they compare only between sites with like neighbours, and to about 0.03 electron. In our tests an imbalance of under 0.2 electron followed the gradient poorly.", "Where the asymmetry is near 1, Vzz's sign and axis say little.", "The remaining notes are on the crystal's structure and ground state.", "The lowest calculated mixture of competing phases rests on the fitted energy of W, with which that metal's compounds are usually off by 0.1 eV for each of its atoms, and seldom by over 0.3. Alloys and other metal-rich compounds of W are left out in r²SCAN+U, and one of them might lower the mixture.", "The electrons with a U may settle in several states, and this is the lowest that a search found in this cell."]}, "run_times": {"this_property": ["r²SCAN+U single point with electric field gradients (40 atoms, 96 k-points, spin-polarised): 3.0 min on 16 vCPUs (AMD EPYC).", "r²SCAN+U single point (40 atoms, 96 k-points, spin-polarised): 5.9 min on 16 vCPUs (AMD EPYC).", "Together these used 2.4 vCPU-hours."]}}